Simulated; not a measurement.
{"capacitor": "A film of polar (Pca2₁) Hf₀.₅Zr₀.₅O₂ (111), 6 cation planes thick, at the polar bulk's lattice, between Ru(0001) electrodes, with Ge in place of all the outermost cations at the top face", "model": "It's a periodic stack at 0 K, which starts as one domain with abrupt, coherent interfaces, though the search may move their outermost anions. One slab of the electrode joins the film's top to the next image's bottom, which shorts the capacitor. The cell's area is 45.3 Å², each plane has 4 of the film's cations, and the electrodes are strained onto it. The alloy is one ordered arrangement, with the same composition in every layer, so its gap can differ from a random alloy's. Unless a change is named, the film starts stoichiometric, with each face ending in a whole plane of O, one for each outermost cation. Its polar axis is at about 55° to its normal. Polarisation is counted from the cubic fluorite's, with every O kept between its two planes of cations.", "method": "Plane-wave PAW DFT in VASP 6.6.1 at 520 eV, with 4 irreducible k-points, Gaussian smearing of 0.15 eV and no spin. For each face the learned potential PET-MAD proposed structures, from a basin-hopping search of the registry and the outermost atoms' places, at one orientation of the electrode. Where it found several low ones, they were ranked by three DFT steps each, in a film of 4 cation planes whose middle was held as in the bulk. The whole stack's atoms and its third cell vector were then relaxed in r²SCAN+rVV10, with PET-MAD proposing the steps. Every other method is a single point on that structure. A barrier is the distance from the Fermi level to the film's band edge, extrapolated to its outermost cations along the straight line of the electrostatic potential at its middle's atoms, whose slope is the field. In a polar (001) fluorite that line is fitted with a tail from each face, which falls to 31% a plane, so its field is the one that the middle would have without the faces' distortions. r²SCAN+rVV10's edges are those of a crystal that repeats the film's middle, on a Γ-centred mesh and without spin–orbit coupling. Each other method's edges are those, moved by its difference from r²SCAN+rVV10 in the bulk. r²SCAN+rVV10, PBEsol, LDA and RPBE, whose gaps are too small, are each self-consistent in the whole stack. The values with HSE06's edges keep r²SCAN+rVV10's potential and Fermi level in the stack. The polarisation is the Berry phase of the crystal that repeats the middle, and the displacement field adds the electrons' response to the film's field, by PBEsol's optical permittivity. A layer's offset is null where it lacks a fifth or more of the bulk's anions. A contact is a pair within 1.2 times the sum of its covalent radii, and isn't a bond where anions lie between two metals.", "known_errors": "These ideal interfaces miss our marks against measured ones, which are rough, oxidised and full of defects. Our 52 barriers with HSE06's edges are a mean of 0.6 eV (28%) off, counting three that we couldn't calculate as wholly wrong, and their changes between electrodes 0.47 eV (94%), with 71% of signs right. In GaN the Fermi level always came out too near the valence band, by up to 1.2 eV. In our own tests, HSE06 in the whole stack differed from its edges alone by a mean of 0.15 eV, and by up to 0.7 (25%). An electrode twice as thick moved two stacks' barriers by up to 0.07 eV (3%), and Quantum ESPRESSO matched VASP's PBEsol barriers to a mean of 0.01 eV (under 1%). The barriers' changes on switching also miss our mark. Eight are a mean of 0.7 eV (130%) from measured ones, which is worse than guessing no change. SrRuO₃'s screening length on BaTiO₃ is 2.1 and 3.4 times two measured ones. An electrode twice as thick moved two stacks' changes by 0.05 eV (14 and 10%). The four built-in voltages that we checked against measurements were a mean of 1.3 V (about 190%) off, and two had the wrong sign. These energies have no measured values to be checked against. Faces of nearly the same energy can have very different barriers, and the search can miss a lower one. Between HfO₂, Hf₀.₅Zr₀.₅O₂ and ZrO₂ on one electrode, beyond the usual shift between those films, 30% of the barriers differed by over 0.25 eV (14% of their mean), and the worst by 2.5 eV, which can reverse the change on switching. So such a difference may come from the face that was found, and not from the film or electrode.", "the_film's_bulk": {"lattice": "stress-free", "atoms_in_its_cell": 12, "that_cell's_r²SCAN+rVV10_edges_A": [5.245, 5.035, 5.057], "angles_deg": [90.0, 90.0, 90.0], "gaps_eV": {"r²SCAN+rVV10": 4.59, "PBEsol": 4.03, "LDA": 3.97, "RPBE": 4.14, "TASK": 5.33, "HSE06": 5.75}, "the_polar_phase's_r²SCAN+rVV10_polarisation_across_the_film_uC_per_cm2": 31.9, "its_PBEsol_optical_permittivity": 5.31}, "the_electrodes": {"crystal": "hcp Ru", "face": "Ru(0001)", "r²SCAN+rVV10_bulk_a_b_c_A": [2.699, 2.699, 4.255], "principal_strains_to_fit_the_film_percent": [2.6, -0.1], "atomic_planes": 6, "atoms_in_its_first_plane": {"Ru": 7}}, "on_switching": {"about": "Each polarity has its own lowest interfaces, so these include any change in their bonding or registry, which a real electrode may not follow. The effective screening length is ε₀ times the barrier's change over the displacement field's, and is negative where that bonding outweighs the imperfect screening.", "the_bottom_electrode": {"electron_barrier_with_the_polarisation_pointing_away_less_towards_it_eV": {"the_methods_agree_in_sign": "yes"}}, "the_top_electrode": {"electron_barrier_with_the_polarisation_pointing_away_less_towards_it_eV": {"the_methods_agree_in_sign": "yes", "PBEsol_on_a_finer_k-mesh": 0.13}}, "built-in_voltage_as_the_top's_electron_barrier_less_the_bottom's_interpolated_to_no_displacement_field_V": {"the_methods_agree_in_sign": "yes"}, "mean_of_the_two_electron_barriers_upwards_less_downwards_eV": {"r²SCAN+rVV10": -0.21, "PBEsol": -0.17, "LDA": -0.17, "RPBE": -0.17, "the_methods_agree_in_sign": "yes"}, "energy_polarised_upwards_less_downwards_J_per_m2": {"r²SCAN+rVV10": -0.46, "PBEsol": -0.4, "LDA": -0.47, "RPBE": -0.28, "the_methods_agree_in_sign": "yes", "PBEsol_on_a_finer_k-mesh": -0.39}, "r²SCAN+rVV10_voltage_on_the_top_electrode_that_would_make_both_equally_stable_to_first_order_V": 0.75}, "what_the_change_does": {"about": "These are against the same capacitor with no change. The changed face was searched afresh, so they include any change in its reconstruction or registry, which can outweigh a small change's own effect.", "without_the_change": "It stays polar, with 109% of the bulk's polarisation across its middle.", "polarised_upwards": {"outcome": "It stays polar, with 113% of the bulk's polarisation across its middle, though at a face it became distorted.", "shift_of_the_top's_electron_barrier_eV": {"the_methods_agree_in_sign": "yes"}}, "polarised_downwards": {"outcome": "It stays polar, with 77% of the bulk's polarisation across its middle.", "shift_of_the_top's_electron_barrier_eV": {"r²SCAN+rVV10": 0.68, "PBEsol": 0.58, "LDA": 0.6, "RPBE": 0.6, "the_methods_agree_in_sign": "yes"}}}, "polarised_upwards": {"outcome": "It stays polar, with 113% of the bulk's polarisation across its middle, though at a face it became distorted.", "between_the_outermost_cation_planes_A": 14.67, "barriers_at_the_bottom_and_top_eV": {"HSE06's edges on r²SCAN+rVV10's line-up": {"for_electrons": [2.25, 2.72], "for_holes": [3.48, 3.01]}, "r²SCAN+rVV10": {"for_electrons": [1.82, 2.3], "for_holes": [2.75, 2.27]}, "PBEsol": {"for_electrons": [1.56, 2.0], "for_holes": [2.44, 2.01]}, "LDA": {"for_electrons": [1.51, 1.96], "for_holes": [2.44, 1.99]}, "RPBE": {"for_electrons": [1.63, 2.07], "for_holes": [2.49, 2.05]}, "PBEsol_on_a_finer_k-mesh": {"for_electrons": [1.57, 2.01], "for_holes": [2.44, 1.99]}}, "upward_field_in_the_film_MV_per_cm": {"r²SCAN+rVV10": 3.3, "PBEsol": 3.0, "LDA": 3.1, "RPBE": 3.0}, "r²SCAN+rVV10_in_the_middle": {"upward_polarisation_of_its_structure_at_no_field_uC_per_cm2": 36.2, "upward_displacement_field_uC_per_cm2": 37.7, "strain_across_the_film_percent": 0.0}, "r²SCAN+rVV10_cation_planes_from_the_bottom": {"height_A": [0.0, 2.96, 5.92, 8.87, 11.81, 14.67], "cations'_offset_above_their_layer's_anions_A": [0.17, 0.19, 0.19, 0.19, 0.19, 0.12], "that_offset_in_the_bulk_A": [0.17, 0.17, 0.17, 0.17, 0.17, 0.17], "states_at_the_Fermi_level_per_eV_and_cation": [0.086, 0.005, 0.00023, 0.00022, 0.0043, 0.044], "nearest_phase_of_each_layer": ["polar upwards", "polar upwards", "polar upwards", "polar upwards", "polar upwards", "distorted"], "cations'_mean_Bader_charge_e": [2.57, 2.67, 2.67, 2.67, 2.67, 1.9]}, "r²SCAN+rVV10_interfaces": {"bottom": {"outermost_cations_to_the_electrode's_first_plane_A": 2.89, "that_plane's_buckling_A": 0.14, "outermost_non-metals'_heights_beyond_those_cations_A": {"O": [0.73, 0.8, 0.84, 0.98]}, "contacts_from_the_film_to_the_electrode": [{"pair": "O–Ru", "per_nm2": 11.0, "shortest_and_mean_A": [1.98, 2.18]}, {"pair": "Zr–Ru", "per_nm2": 17.7, "shortest_and_mean_A": [2.97, 3.45]}, {"pair": "Hf–Ru", "per_nm2": 15.5, "shortest_and_mean_A": [2.99, 3.43]}], "Bader_charge_of_the_electrode's_nearer_half_e_per_nm2": 1.38, "outermost_non-metals'_mean_Bader_charges_e": {"O": -1.24}, "search": "Of 192 structures relaxed on PET-MAD, no other was distinct and low enough to try in DFT."}, "top": {"outermost_cations_to_the_electrode's_first_plane_A": 2.51, "that_plane's_buckling_A": 0.23, "outermost_non-metals'_heights_beyond_those_cations_A": {"O": [-0.29, 0.57, 0.8, 1.41]}, "contacts_from_the_film_to_the_electrode": [{"pair": "O–Ru", "per_nm2": 13.3, "shortest_and_mean_A": [2.0, 2.07]}, {"pair": "Ge–Ru", "per_nm2": 15.5, "shortest_and_mean_A": [2.46, 2.82]}], "the_film_is_reconstructed_here": "Its outermost cations lie up to 1.2 Å from the bulk's sites.", "Bader_charge_of_the_electrode's_nearer_half_e_per_nm2": 2.93, "outermost_non-metals'_mean_Bader_charges_e": {"O": -1.15}, "search": "PET-MAD relaxed 192 structures, and DFT tried 4. In J/m² over the chosen one they had 0.17, 0.00, 0.10, 0.19 in r²SCAN+rVV10, roughly, and -0.01, 0.00, 0.01, 0.01 on PET-MAD."}}, "r²SCAN+rVV10_structure": {"formula": "O48Hf10Zr10Ge4Ru42", "cell_A": [[-3.486, 6.227, 0.0], [-7.27, 0.0, 0.0], [-0.995, -2.726, 30.508]], "only_these_atoms_are_printed": "those from 0.7 Å inside the outermost cations' planes to 3.7 Å outside", "atoms_x_y_z_A": "Ru -5.81 2.93 -2.95; Ru -7.85 4.69 -2.94; Ru -3.79 1.13 -2.93; Ru -6.32 0.35 -2.90; Ru -1.17 1.99 -2.88; Ru -3.26 3.82 -2.84; Ru -5.32 5.58 -2.80; O -7.81 4.46 -0.98; O -1.08 1.63 -0.84; O -5.64 1.08 -0.80; O -3.28 4.19 -0.73; O -5.46 5.35 -0.44; Hf -3.53 6.20 -0.11; Zr -5.19 3.19 -0.06; Zr -7.34 6.22 -0.03; Hf -8.95 3.24 0.20; O -3.51 2.01 0.52; O -4.99 5.09 14.02; Ge -3.16 4.41 14.34; O -8.75 3.66 14.38; Ge -4.90 1.65 14.65; Ge -8.19 1.96 14.72; Ge -6.50 5.45 14.97; O -2.49 1.02 15.24; O -10.12 5.88 15.47; O -3.63 3.69 16.08; Ru -4.84 2.43 17.05; Ru -4.07 5.37 17.16; Ru -6.76 4.39 17.18; Ru -8.83 6.13 17.19; Ru -7.37 1.75 17.19; Ru -1.97 3.45 17.23; Ru -2.62 0.82 17.28"}}, "polarised_downwards": {"outcome": "It stays polar, with 77% of the bulk's polarisation across its middle.", "between_the_outermost_cation_planes_A": 14.88, "barriers_at_the_bottom_and_top_eV": {"HSE06's edges on r²SCAN+rVV10's line-up": {"for_electrons": [2.47, 2.92], "for_holes": [3.18, 2.73]}, "r²SCAN+rVV10": {"for_electrons": [2.05, 2.5], "for_holes": [2.44, 1.99]}, "PBEsol": {"for_electrons": [1.76, 2.14], "for_holes": [2.17, 1.79]}, "LDA": {"for_electrons": [1.7, 2.11], "for_holes": [2.17, 1.77]}, "RPBE": {"for_electrons": [1.82, 2.22], "for_holes": [2.21, 1.82]}, "PBEsol_on_a_finer_k-mesh": {"for_electrons": [1.75, 2.14], "for_holes": [2.17, 1.78]}}, "r²SCAN+rVV10_in_the_middle": {"upward_polarisation_of_its_structure_at_no_field_uC_per_cm2": -24.5, "upward_displacement_field_uC_per_cm2": -23.1, "strain_across_the_film_percent": -0.2}, "r²SCAN+rVV10_cation_planes_from_the_bottom": {"height_A": [0.0, 2.93, 5.89, 8.84, 11.79, 14.88], "cations'_offset_above_their_layer's_anions_A": [-0.19, -0.15, -0.15, -0.15, -0.12, -0.07], "that_offset_in_the_bulk_A": [-0.17, -0.17, -0.17, -0.17, -0.17, -0.17], "states_at_the_Fermi_level_per_eV_and_cation": [0.12, 0.0055, 0.0003, 0.00016, 0.0032, 0.039], "nearest_phase_of_each_layer": ["polar downwards, but distorted", "polar downwards", "polar downwards", "polar downwards", "polar downwards", null], "cations'_mean_Bader_charge_e": [2.53, 2.67, 2.67, 2.67, 2.67, 2.08]}, "r²SCAN+rVV10_interfaces": {"bottom": {"outermost_cations_to_the_electrode's_first_plane_A": 2.84, "that_plane's_buckling_A": 0.17, "outermost_non-metals'_heights_beyond_those_cations_A": {"O": [-0.22, 0.68, 0.79, 0.82]}, "contacts_from_the_film_to_the_electrode": [{"pair": "O–Ru", "per_nm2": 6.6, "shortest_and_mean_A": [2.05, 2.09]}, {"pair": "Zr–Ru", "per_nm2": 17.7, "shortest_and_mean_A": [2.99, 3.43]}, {"pair": "Hf–Ru", "per_nm2": 13.3, "shortest_and_mean_A": [3.02, 3.33]}], "Bader_charge_of_the_electrode's_nearer_half_e_per_nm2": -0.52, "outermost_non-metals'_mean_Bader_charges_e": {"O": -1.27}, "search": "PET-MAD relaxed 192 structures, and DFT tried 4. In J/m² over the chosen one they had 0.00, 0.05, 0.06, 0.30 in r²SCAN+rVV10, roughly, and 0.00, 0.02, 0.09, 0.31 on PET-MAD."}, "top": {"outermost_cations_to_the_electrode's_first_plane_A": 2.54, "that_plane's_buckling_A": 0.23, "outermost_non-metals'_heights_beyond_those_cations_A": {"O": [0.23, 0.33, 0.66, 1.38]}, "contacts_from_the_film_to_the_electrode": [{"pair": "O–Ru", "per_nm2": 15.5, "shortest_and_mean_A": [2.0, 2.1]}, {"pair": "Ge–Ru", "per_nm2": 17.7, "shortest_and_mean_A": [2.48, 2.83]}], "the_film_is_reconstructed_here": "Its outermost cations lie up to 1.2 Å from the bulk's sites, and its atoms under the outermost cations lie up to 1.0 Å from the bulk's sites.", "Bader_charge_of_the_electrode's_nearer_half_e_per_nm2": 3.25, "outermost_non-metals'_mean_Bader_charges_e": {"O": -1.12}, "search": "PET-MAD relaxed 192 structures, and DFT tried 4. In J/m² over the chosen one they had 0.00, 0.01, 0.11, 0.28 in r²SCAN+rVV10, roughly, and 0.00, 0.09, 0.12, 0.20 on PET-MAD."}}, "r²SCAN+rVV10_structure": {"formula": "O48Ge4Hf10Zr10Ru42", "cell_A": [[-3.486, 6.227, 0.0], [-7.27, 0.0, 0.0], [0.461, 2.78, 30.706]], "only_these_atoms_are_printed": "those from 0.7 Å inside the outermost cations' planes to 3.7 Å outside", "atoms_x_y_z_A": "Ru -8.18 2.24 -2.91; Ru -6.10 0.48 -2.87; Ru -2.90 3.98 -2.86; Ru -5.52 3.08 -2.84; Ru -3.46 1.38 -2.84; Ru -7.63 4.92 -2.81; Ru -4.84 5.89 -2.74; O -5.73 2.88 -0.82; O -7.81 4.63 -0.79; O -4.24 6.13 -0.68; Hf -5.89 4.90 -0.09; Zr -9.70 4.97 -0.06; Zr -7.53 1.99 0.00; Hf -4.05 2.01 0.15; O -2.14 2.75 0.22; O -5.74 0.76 0.55; Ge -5.77 2.88 14.38; Ge -9.72 5.90 14.78; O -6.75 1.55 15.12; Ge -2.72 2.58 15.18; Ge -6.29 5.89 15.20; O -8.99 4.09 15.21; O -4.59 0.29 15.28; O -3.97 5.46 15.55; O -5.56 3.31 16.27; Ru -6.76 2.00 17.28; Ru -8.80 3.90 17.40; Ru -2.08 1.21 17.45; Ru -4.66 0.28 17.45; Ru -6.13 4.85 17.45; Ru -3.99 2.95 17.46; Ru -3.56 5.66 17.51"}}, "run_times": ["r²SCAN+rVV10 relaxation of the film's bulk crystal in VASP (12 atoms): 830 s on 32 vCPUs (AMD EPYC).", "r²SCAN+rVV10, PBEsol, LDA, RPBE, TASK band edges of the film's bulk crystal in VASP (12 atoms): 117 s on 32 vCPUs (AMD EPYC).", "HSE06 band edges of the film's bulk crystal in VASP (12 atoms): 3,415 s on 32 vCPUs (AMD EPYC).", "r²SCAN+rVV10 Berry phases and PBEsol optical permittivity of the film's bulk crystal in VASP (12 atoms): 938 s on 32 vCPUs (AMD EPYC).", "r²SCAN+rVV10 relaxation of an electrode's bulk crystal in VASP (2 atoms): 217 s on 16 vCPUs (AMD EPYC).", "search for an interface's structure with the learned potential PET-MAD, 4 runs (78 atoms): 348 to 455 s each on 32 vCPUs (AMD EPYC).", "first relaxation of a capacitor with the learned potential PET-MAD, 15 runs (90 to 114 atoms): 9 to 27 s each on 8 vCPUs (AMD EPYC, Intel Xeon).", "r²SCAN+rVV10 relaxation of a capacitor in VASP, with steps from PET-MAD, 15 runs (90 to 114 atoms): 1,007 to 4,215 s each on 32 vCPUs (AMD EPYC, Intel Xeon).", "r²SCAN+rVV10 single point of a capacitor in VASP, with Bader charges by critic2, 3 runs (114 atoms): 701 to 1,183 s each on 32 vCPUs (AMD EPYC, Intel Xeon).", "PBEsol, LDA, RPBE single points of a capacitor in VASP, 3 runs (114 atoms): 815 to 1,648 s each on 32 vCPUs (AMD EPYC, Intel Xeon).", "PBEsol single point of a capacitor in VASP, 3 runs (114 atoms): 1,095 to 1,480 s each on 32 vCPUs (AMD EPYC).", "r²SCAN+rVV10 single point of a capacitor with spin in VASP, 3 runs (114 atoms): 1,820 to 2,914 s each on 32 vCPUs (AMD EPYC, Intel Xeon).", "single points of a capacitor in VASP, with no result, 2 runs: 949 to 2,486 s each on 32 vCPUs (AMD EPYC, Intel Xeon).", "r²SCAN+rVV10 band edges and Berry phase of a crystal that repeats the film's middle in VASP, 3 runs (12 atoms): 73 to 170 s each on 32 vCPUs (AMD EPYC).", "TASK single point of a capacitor in VASP (114 atoms): 727 s on 32 vCPUs (Intel Xeon)."]}